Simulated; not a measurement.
{"formula": "AgAuZn", "space_group": "Cm", "property": "Mössbauer parameters", "of": {"nucleus": "197Au"}, "method": {"name": "r²SCAN", "program": "dft", "known_error": "Those of linear gold(I) were 11 to 38% too small, and those of square-planar gold(III) up to 1.9 mm/s off, most of all where the measured one is near zero."}, "notes": ["Spin–orbit coupling is left out, which can move the gradients at and beside Au. In our tests it moved some heavy elements' by next to nothing, and Bi's in Bi₂Se₃ by over half.", "Where the asymmetry is near 1, the signs and Vzz's axis say little."], "caution": "The crystal's structure or ground state is in some doubt; see the notes after the results.", "values": {"sites": {"Au1": {"isomer_shift_mm_per_s": null, "quadrupole_splitting_mm_per_s": -0.96, "Vzz_1e21_V_per_m2": -8.05, "asymmetry": 0.89, "Vzz_axis": "at 60° to its shortest bond (to Zn)"}, "Au2": {"isomer_shift_mm_per_s": null, "quadrupole_splitting_mm_per_s": 0.57, "Vzz_1e21_V_per_m2": 5.33, "asymmetry": 0.12, "Vzz_axis": "at 53° to its shortest bond (to Zn)"}}}, "structure": {"cell": {"a": 8.583, "b": 4.121, "c": 5.648, "beta": 102.58}, "sites": [["Ag", "2a", 0, 0, 0], ["Ag", "2a", 0.3291, 0, 0.1779], ["Au", "2a", 0.3349, 0, 0.683], ["Au", "2a", 0.6605, 0, 0.3599], ["Zn", "2a", 0.6666, 0, 0.8493], ["Zn", "2a", 0.9958, 0, 0.5034]], "relaxed_in": "r²SCAN", "starting_structure": "a calculated one from the Alexandria database"}, "ground_state": {"method": "r²SCAN", "program": "dft", "energy_above_hull_meV_per_atom": 47, "magnetic_order": "none"}, "notes_on_the_results": {"notes": ["The parameters are for atoms at rest. Velocities are for the γ ray of 77.3 keV. The splitting has the sign of eQVzz, for the ground level's tabulated quadrupole moment Q of +547 mb (Stone, IAEA, INDC(NDS)-0833, 2021). A site's number counts its element's sites in the structure's order.", "At Au1 the isomer shift comes out as +1.71 mm/s.", "At Au2 the isomer shift comes out as +1.70 mm/s.", "By Löwdin's projections in the DFT code, Au1's d orbitals hold 9.79 electrons, and dxy + dx²−y² − (dxz + dyz)/2 − dz² is −0.01, with z along the axis of Vzz; Au2's d orbitals hold 9.79 electrons, and dxy + dx²−y² − (dxz + dyz)/2 − dz² is 0.00, with z along the axis of Vzz. These counts move charge from anions to cations, so they compare only between sites with like neighbours, and to about 0.03 electron. A positive imbalance makes Vzz more positive, but uneven p orbitals, which aren't counted, often outweigh it.", "The isomer shift is against a source in Pt, from the density at the nucleus by a straight line that is fitted to the measured shifts of 12 sites. It misses those by nearly a fifth of their range, so the shift isn't given as a value.", "The remaining notes are on the crystal's structure and ground state.", "The crystal lies 47 meV per atom above another structure of this formula, one built by analogy with a form of CeAuZn, in space group P6_3/mmc."]}, "run_times": {"this_property": ["r²SCAN single point with electric field gradients (6 atoms, 3,840 k-points): 72 s on 16 vCPUs (Intel Xeon).", "r²SCAN single point with electric field gradients on a coarser k-mesh as a check (6 atoms, 1,944 k-points): 1.7 min on 4 vCPUs (Intel Xeon).", "r²SCAN single point (6 atoms, 972 k-points): 94 s on 4 vCPUs (Intel Xeon).", "Together these used 32 vCPU-minutes."]}}